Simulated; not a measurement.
{"formula": "Pd3Se2S", "space_group": "P4_2/mbc", "property": "orbital make-up of the electronic states", "method": {"name": "r²SCAN, with Löwdin's projections of the states", "program": "our DFT code", "known_error": "In our tests on 61 crystals, our DFT code and VASP agreed within 0.05 eV on a centre and 1 point on a share nine times in ten, but another choice of orbitals often changes a share by 10 to 60% of itself, and typically moves a centre by 0.1 eV, or by 0.3 for an early metal's d and 0.7 for a metal's p."}, "notes": ["Our DFT code projects the states on free atoms' orbitals, made orthogonal by Löwdin's method, and our own script averages over energy, so counts and shares are approximate.", "A shell's centre is the mean energy of the middle 80% of its filled states, over all its element's atoms, and its marks are the means around their 10% and 90% points. Its count includes its share of the bonds, so a formally empty shell has one too.", "Energies are from the valence-band top, and states are counted down to −12 eV, or −17 for Se 4p and S 3p. A shell may have gaps between its marks, so its centre is a mean and needn't be a level. Weight in a distant band can pull a mark far out, and the centre too.", "The shares of the highest filled and the lowest empty state are means over any states that are degenerate with them. Those within 0.3 eV can differ, since a flatter band nearby can outweigh that state.", "The rest of the states lies in shells that aren't named, such as most elements' outer s, or in no orbital, as between the atoms. Most metals' empty p shells aren't projected on, so their neighbours' counts and shares take in part of that weight.", "These states are calculated without spin–orbit coupling, which would split Se 4p."], "caution": "The crystal's structure or ground state is in some doubt; see the notes after the results.", "structure": {"cell": {"a": 11.483, "c": 6.978}, "sites": [["Pd", "8g", 0.1087, 0.6087, 0.25], ["Pd", "8h", 0.0442, 0.1312, 0], ["Pd", "8h", 0.2223, 0.3605, 0], ["Se", "16i", 0.114, 0.8221, 0.2231], ["S", "8g", 0.4051, 0.9051, 0.25]], "relaxed_in": "r²SCAN", "starting_structure": "a calculated one from the Materials Project"}, "values": {"filled_shells": {"Pd 4d": {"electrons_per_atom": 9.0, "centre_eV": -2.33, "lower_mark_eV": -4.9, "upper_mark_eV": -0.7}, "Se 4p": {"electrons_per_atom": 4.3, "centre_eV": -3.31, "lower_mark_eV": -5.6, "upper_mark_eV": -0.5}, "S 3p": {"electrons_per_atom": 4.4, "centre_eV": -3.64, "lower_mark_eV": -5.8, "upper_mark_eV": -0.5}}, "shares_within_0.3_eV_of_the_valence_band_top_percent": {"Pd 4d": 55, "Se 4p": 24, "S 3p": 14, "the rest": 7}, "shares_within_0.3_eV_of_the_conduction_band_bottom_percent": {"Pd 4d": 47, "Se 4p": 25, "S 3p": 9, "the rest": 18}, "shares_of_the_highest_filled_state_percent": {"Pd 4d": 51, "Se 4p": 27, "S 3p": 15, "the rest": 7}, "shares_of_the_lowest_empty_state_percent": {"Pd 4d": 49, "Se 4p": 25, "S 3p": 4, "the rest": 22}}, "ground_state": {"method": "r²SCAN", "program": "our DFT code", "energy_above_hull_meV_per_atom": 0, "magnetic_order": "none"}, "notes_on_the_results": {"notes": ["The remaining notes are on the crystal's structure and ground state.", "In r²SCAN, a gap as narrow as this crystal's is often half the real one, or less."]}, "run_times": {"this_property": ["Our DFT code, r²SCAN single point with density of states (48 atoms, 45 k-points, 200-point k-mesh for the density of states): 3.3 min on 16 vCPUs (Intel Xeon)."]}}